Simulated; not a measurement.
{"formula": "Gd3CoAlS7", "space_group": "P6_3", "property": "orbital make-up of the electronic states", "method": {"name": "r²SCAN, with Löwdin's projections of the states", "program": "our DFT code", "known_error": "In our tests on 61 crystals, our DFT code and VASP agreed within 0.05 eV on a centre and 1 point on a share nine times in ten, but another choice of orbitals often changes a share by 10 to 60% of itself, and typically moves a centre by 0.1 eV, or by 0.3 for an early metal's d and 0.7 for a metal's p."}, "notes": ["Our DFT code projects the states on free atoms' orbitals, made orthogonal by Löwdin's method, and our own script averages over energy, so counts and shares are approximate.", "The remaining notes are on the crystal's structure and ground state.", "r²SCAN can choose the wrong magnetic order, or give one to a crystal that really has none."], "caution": "The crystal's structure or ground state is in some doubt; see the notes after the results.", "values": {"filled_shells": null, "shares_of_the_band_edges_percent": null}, "structure": {"cell": {"a": 9.683, "c": 6.156}, "sites": [["Gd", "6c", 0.154, 0.377, 0], ["Co", "2a", 0, 0, 0.3243], ["Al", "2b", "1/3", "2/3", 0.4249], ["S", "2b", "1/3", "2/3", 0.7867], ["S", "6c", 0.0919, 0.5698, 0.2732], ["S", "6c", 0.0998, 0.2334, 0.5886]], "relaxed_in": "r²SCAN", "starting_structure": "a calculated one from the Open Quantum Materials Database"}, "ground_state": {"method": "r²SCAN", "program": "our DFT code", "energy_above_hull_meV_per_atom": 21, "magnetic_order": "ferrimagnetic", "kind_of_order_is_decided_in_this_method": false}, "notes_on_the_results": {"notes": ["A run for this analysis departs from the ground state's: a moment differs by 1.31 μB and the gap between the same k-points is 0.42 eV in place of 0.65. So one of the two isn't converged, or they are in different states. For that reason its figures, which follow, don't count as the crystal's values. Filled states per atom, of the shells that this analysis covers, with their centre, and in brackets their mean energies around the 10% and the 90% mark: Gd 5d, 1.8 electrons at −4.31 eV (−12.65 to −1.64); Gd 4f, 7.1 electrons at −5.11 eV (−5.18 to −4.98); Co 3d, 7.7 electrons at −1.32 eV (−3.57 to −0.26); Al 3p, 1.6 electrons at −7.22 eV (−12.84 to −2.45); S 3p, 4.7 electrons at −2.97 eV (−4.90 to −1.40). Energies are from the valence-band top, and states are counted down to −12 eV, or −17 for Gd 5d, Al 3p and S 3p. A shell may have gaps between its marks, and a little weight in a distant band can pull either one far out. The d shell of Gd is wide enough to take in part of its neighbours' states, so its count can be too high.", "A run for this analysis departs from the ground state's: a moment differs by 1.31 μB and the gap between the same k-points is 0.42 eV in place of 0.65. So one of the two isn't converged, or they are in different states. For that reason its figures, which follow, don't count as the crystal's values. States within 0.3 eV of the valence-band top: 59% Co 3d, 34% S 3p, 4% Gd 5d and 1% Gd 4f. The highest filled state itself is 95% Co 3d and 4% S 3p. The d shell of Gd is wide enough to take in part of its neighbours' states, so its share can be too high. States within 0.3 eV of the conduction-band bottom: 44% Co 3d, 43% S 3p, 6% Gd 5d, 1% Gd 4f and 5% in other orbitals. The lowest empty state itself is 45% Co 3d, 40% S 3p, 8% Gd 5d, 1% Gd 4f and 6% in other orbitals. The analysis covers only Gd 5d, Gd 4f, Co 3d, Al 3p and S 3p, so any other shell, such as the s of Gd and Co, counts among the other orbitals, however large its part. The other spin's edge lies 0.26 eV below the top and 1.53 eV above the bottom. The top and the bottom have opposite spins.", "The remaining notes are on the crystal's structure and ground state.", "The magnetic order is undecided, since the lowest states are too close to rank with confidence.", "In its magnetic order, a distortion shifts atoms by up to 0.02 Å, which is averaged out in the structure that is given.", "Without a U, the gap in r²SCAN of a compound with moments on an open d shell can be several times too narrow."]}, "run_times": {"this_property": ["Our DFT code, r²SCAN single point with density of states, 2 runs (24 atoms, 441-point k-mesh for the density of states, spin-polarised): 9.9 min (175 k-points) and 10 min (80 k-points) on 16 vCPUs (AMD EPYC)."]}}